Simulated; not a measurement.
{"material": "amorphous Sb₅₀Ga₁₃Si₇S₃₀", "nominal_atomic_percent": {"Ga": 13.0, "S": 30.0, "Sb": 50.0, "Si": 7.0}, "how_its_cells_were_made": "A learned potential (a NEP) cooled 6 melts of about 100 atoms (starting temperature 1200 K) at 0.7 K/ps, under 0.3 GPa, and another, PET-MAD, annealed them. VASP, in r²SCAN+rVV10 without spin, then relaxed each glass's atoms and volume at 0 K. The melts were cooled under a load, which was chosen to bring six trial glasses near their measured densities. So fast a quench leaves more disorder than a real glass has, and the composition may really crystallise or unmix.", "caution": "Some of these results are doubtful; see the notes after them.", "cell": "Number 6 of 6. One cell's values scatter about the glass's.", "atoms_in_the_cell": {"Ga": 13, "S": 31, "Sb": 51, "Si": 7}, "structure": {"method": "A learned potential's quench, last relaxed in r²SCAN+rVV10 by our DFT code.", "cubic_cell_side_angstrom": 14.202, "positions_angstrom": {"Ga": [[0.26, 0.57, 13.39], [4.26, 6.65, 12.79], [7.45, 0.31, 4.2], [6.37, 8.7, 10.9], [8.74, 5.41, 10.22], [13.45, 2.57, 0.07], [12.32, 12.59, 10.32], [5.88, 12.21, 11.08], [5.38, 9.15, 0.11], [12.18, 8.5, 0.17], [8.53, 10.89, 9.08], [10.75, 13.7, 5.43], [7.51, 6.16, 13.7]], "S": [[7.6, 10.65, 11.2], [4.08, 10.35, 6.35], [4.48, 8.89, 12.15], [4.3, 11.69, 9.52], [2.93, 3.46, 0.19], [7.1, 11.57, 7.44], [7.27, 3.67, 9.81], [13.74, 4.7, 13.5], [2.44, 0.3, 12.85], [12.81, 0.39, 11.53], [9.16, 6.88, 0.88], [2.09, 6.62, 13.35], [7.95, 7.2, 11.66], [13.82, 12.84, 0.27], [11.16, 2.17, 14.11], [9.69, 13.4, 12.82], [7.35, 3.95, 13.32], [9.79, 1.76, 10.88], [0.06, 9.53, 14.1], [12.82, 6.88, 1.74], [4.82, 5.43, 11.04], [5.08, 1.95, 11.89], [1.38, 11.68, 11.72], [5.55, 6.74, 0.47], [10.06, 12.78, 9.41], [6.98, 14.08, 10.36], [12.08, 11.03, 11.94], [4.81, 12.25, 13.05], [1.87, 3.46, 11.33], [5.8, 8.51, 8.72], [8.86, 12.65, 4.34]], "Sb": [[3.07, 8.06, 6.6], [7.02, 1.1, 6.69], [1.79, 5.01, 3.22], [10.23, 9.0, 8.46], [13.41, 8.25, 8.28], [13.11, 1.82, 8.52], [11.3, 7.94, 11.79], [10.89, 9.91, 2.2], [2.96, 3.31, 6.18], [3.87, 9.3, 2.25], [13.59, 2.7, 5.86], [13.9, 3.09, 2.65], [5.0, 5.12, 6.95], [11.25, 7.52, 4.23], [7.12, 7.97, 4.82], [8.76, 6.67, 7.87], [11.35, 5.97, 6.92], [1.4, 11.33, 4.32], [12.6, 4.6, 9.29], [4.08, 1.73, 3.7], [6.33, 3.99, 3.09], [9.85, 12.77, 2.05], [7.7, 10.31, 0.69], [3.69, 1.42, 8.21], [8.04, 1.89, 2.16], [6.66, 13.04, 0.26], [2.84, 11.94, 1.93], [14.07, 12.39, 8.31], [11.01, 5.03, 11.61], [9.83, 9.58, 5.65], [4.51, 6.63, 4.53], [14.17, 8.01, 11.31], [0.82, 6.1, 9.27], [5.29, 13.33, 2.8], [7.25, 3.8, 5.81], [1.28, 0.51, 9.47], [10.55, 3.11, 2.92], [9.88, 1.15, 7.33], [12.94, 11.63, 3.31], [12.04, 11.4, 6.02], [1.26, 10.11, 9.74], [0.52, 8.43, 5.17], [0.72, 5.32, 5.89], [10.71, 3.38, 5.74], [6.38, 10.27, 3.29], [8.69, 6.07, 3.15], [3.74, 13.95, 5.9], [0.91, 7.61, 2.35], [1.51, 0.9, 2.67], [0.9, 14.1, 5.3], [11.88, 0.44, 3.14]], "Si": [[5.35, 10.52, 8.09], [10.94, 0.92, 12.46], [6.11, 3.84, 11.59], [3.11, 2.27, 12.61], [13.92, 11.31, 12.99], [1.58, 4.59, 13.14], [8.98, 14.0, 10.88]]}}, "density": {"method": "The volume that VASP's r²SCAN+rVV10 gave after the learned potential's quench.", "known_error": "It was about 4% under the measured density in 32 chalcogenide glasses and films.", "g_per_cm3": 4.82}, "thermal_conductivity": {"method": "Calculated by the harmonic theory of Allen and Feldman, in r²SCAN+rVV10 without spin, by our plane-wave PAW DFT code. That relaxed the cell's atoms again at its volume, to 0.003 eV/Å, and found its force constants by perturbation theory, at 420 eV and Γ. They were interpolated to 4×4×4 wavevectors. The long-ranged forces of the Born charges are left out in this cell, where the filled and empty levels at that k-point, which may be a defect's, lie within 0.5 eV, and the levels there are smeared by 0.05 eV. A mode's diffusivity sums its couplings to the others by the heat flux, and we gave that sum's delta function a Gaussian's standard deviation of 0.44 meV, which is four spacings of the lower half of the modes. The modes have Bose–Einstein statistics, and the structure is frozen at every temperature. Anharmonicity, the long free paths of sound waves, any electrons' heat and a film's interfaces are left out.", "known_error": "It usually reads low, and it failed its check on changes. For about 35 chalcogenide glasses and films at room temperature, it gave a median of about 0.75 of the measured value, and 0.6 to 1.15 for eight in ten. Most bulk selenides read about 0.7, as did Ge₂Sb₂Te₅, the best-measured film, while one laboratory's films and two Te-rich glasses mostly read high. It followed the changes among bulk Ge–Ga–Se glasses, but among like tellurides it did worse than assuming none. Other temperatures are unchecked, and many such glasses soften or crystallise below 600 K.", "at_300_k_w_per_m_k": 0.166, "along_x_y_and_z_at_300_k_w_per_m_k": [0.165, 0.199, 0.133], "by_temperature_w_per_m_k": {"100 K": 0.15, "150 K": 0.159, "200 K": 0.163, "250 K": 0.165, "300 K": 0.166, "400 K": 0.167, "500 K": 0.168, "600 K": 0.168}}, "notes_on_the_results": {"caution": ["Some or all of this glass's cells have partly unmixed, into domains about as wide as a cell. So the values can depend on the cell's size, and needn't be a uniform glass's."]}, "run_times": ["r²SCAN+rVV10 relaxation, perturbation theory and Allen–Feldman sums in our DFT code (102 atoms): 2,882 s on 16 vCPUs (AMD EPYC)."]}